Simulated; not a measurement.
{"formula": "Sr2FeTiO6", "space_group": "P4/mmm", "property": "orbital make-up of the electronic states", "method": {"name": "r²SCAN+U (U = 2.5 eV on Fe and 1.4 eV on Ti), with Löwdin's projections of the states", "program": "our DFT code", "known_error": "In our tests on eleven compounds of Cr to Ni, VASP's U, which acts on other orbitals than our DFT code's, gave the d states 1 to 9 points more of the valence edge, in one made the lowest empty state another band's, and moved the d states' centre up by up to 0.4 eV and the anion's p down by up to 0.6 in the five where those were compared, while another choice of orbitals often changes a share by 10 to 60% of itself."}, "notes": ["Our DFT code projects the states on free atoms' orbitals, made orthogonal by Löwdin's method, and our own script averages over energy, so counts and shares are approximate.", "A shell's centre is the mean energy of the middle 80% of its filled states, over all its element's atoms, and its marks are the means around their 10% and 90% points. Its count includes its share of the bonds, so a formally empty shell has one too.", "What a shell has below the lowest energy that is counted, as in the 2s bands of N, O and F, is left out, so its count can be short.", "Energies are from the valence-band top, and states are counted down to −12 eV. A shell may have gaps between its marks, so its centre is a mean and needn't be a level. Weight in a distant band can pull a mark far out, and the centre too.", "The U lowers the filled states of the shell that it acts on and raises the empty ones, so these figures depend on its size.", "The shares of the highest filled and the lowest empty state are means over any states that are degenerate with them. Those within 0.3 eV can differ, since a flatter band nearby can outweigh that state.", "The rest of the states lies in shells that aren't named, such as most elements' outer s, or in no orbital, as between the atoms. Most metals' empty p shells aren't projected on, so their neighbours' counts and shares take in part of that weight.", "The empty d shell of Sr is projected on for the shares, and not for the counts.", "The d shell of Sr is wide enough to take in part of the neighbours' states, so its weight in the filled states can be too high.", "The remaining notes are on the crystal's structure and ground state.", "In our tests on oxides, the gap in r²SCAN with a U missed measured ones by 0.5 eV on average, and was about as often too wide as too narrow.", "r²SCAN+U can choose the wrong magnetic order, or give one to a crystal that really has none."], "caution": "The crystal's structure or ground state is in some doubt; see the notes after the results.", "structure": {"cell": {"a": 3.89, "c": 7.729}, "sites": [["Sr", "2g", 0, 0, 0.2444], ["Fe", "1c", 0.5, 0.5, 0], ["Ti", "1d", 0.5, 0.5, 0.5], ["O", "2e", 0, 0.5, 0.5], ["O", "2f", 0, 0.5, 0], ["O", "2h", 0.5, 0.5, 0.2464]], "relaxed_in": "r²SCAN+U (U = 2.5 eV on Fe and 1.4 eV on Ti)", "starting_structure": "a calculated one from the Materials Project"}, "values": {"filled_shells": {"Fe 3d": {"electrons_per_atom": 5.6, "centre_eV": -6.07, "lower_mark_eV": -7.3, "upper_mark_eV": -2.4}, "Ti 3d": {"electrons_per_atom": 1.9, "centre_eV": -3.68, "lower_mark_eV": -4.8, "upper_mark_eV": -1.9}, "O 2p": {"electrons_per_atom": 5.1, "centre_eV": -2.6, "lower_mark_eV": -4.9, "upper_mark_eV": -0.9}}, "shares_within_0.3_eV_of_the_valence_band_top_percent": {"O 2p": 83, "Fe 3d": 12, "Ti 3d": 2, "Sr 4d": 1, "the rest": 3}, "shares_within_0.3_eV_of_the_conduction_band_bottom_percent": {"O 2p": 62, "Fe 3d": 26, "Ti 3d": 5, "the rest": 7}, "shares_of_the_highest_filled_state_percent": {"O 2p": 81, "Fe 3d": 16, "the rest": 2}, "shares_of_the_lowest_empty_state_percent": {"O 2p": 49, "Fe 3d": 30, "Ti 3d": 10, "the rest": 11}, "other_spins_edge_below_the_valence_band_top_eV": 0.21, "other_spins_edge_above_the_conduction_band_bottom_eV": 0.75, "top_and_bottom_have_opposite_spins": false}, "ground_state": {"method": "r²SCAN+U", "program": "our DFT code", "energy_above_hull_meV_per_atom": 8, "magnetic_order": "ferromagnetic", "kind_of_order_is_decided_in_this_method": null}, "notes_on_the_results": {"notes": ["The remaining notes are on the crystal's structure and ground state.", "A distortion to a lower symmetry shifts atoms by up to 0.03 Å, which is averaged out in the structure that is given. Before that averaging, half of Fe has 6 O (2 at 1.88 and 4 at 1.91 Å) and half has 6 O (2 at 1.93 and 4 at 1.98 Å). Without that distortion it may have no gap.", "The electrons with a U may settle in several states, and this is the lowest that a search found in this cell.", "The search for the ground state also went on from the structure and moments of another calculation of this crystal, which had ended lower than its usual starts, and whose times aren't counted here. That calculation began from its own structure, in space group I4/mmm, which may have been a measured one.", "An antiferromagnet with a longer period may be lower."]}, "run_times": {"this_property": ["Our DFT code, r²SCAN+U single point with density of states, 2 runs (20 atoms, 6×6×6 k-mesh, 11×11×11 k-mesh for the density of states, spin-polarised): 88 s to 1.8 min each on 16 vCPUs (Intel Xeon).", "Of these, the runs added for the analysis of the shells (methods run: r²SCAN+U) used 23 vCPU-minutes.", "A calculation may also rest on runs that weren't added for it."]}}